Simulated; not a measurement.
{"formula": "KNa2BO3", "space_group": "Pmmn", "property": "point defect", "of": {"defect": "Pm on Na's site"}, "method": {"name": "DD-RSH-CAM supercell at one k-point, with the atoms held where r²SCAN left them after a search in PBEsol, and corrected for its size, with the 4f electrons of Pm held in the core, as many as Pm³⁺ has", "program": "VASP 6.6.1, with our DFT code for the band gap and the permittivities, and pydefect 0.10.1 for the correction", "known_error": "This sort of defect wasn't checked systematically, but donors' levels deeper than 0.1 eV were 0.4 eV from measured ones on average, and anion vacancies' 0.2 eV; any level at which the 4f shell of Pm gains or loses an electron is missing, and so is any charge that needs one."}, "notes": ["Charges from +2 to 0 were calculated, in a supercell of 56 atoms whose images lie 9.9 Å apart. There, at one mean-value k-point, away from Γ, VASP relaxed eleven defect structures with PBEsol, and then, with r²SCAN, the best at each charge that the defect held. A relaxation stops, often at its first step in the second functional, once it is predicted to gain under 4 meV more in the first or 8 meV in the second, and that gain is counted. One that runs out of steps may have up to 50 meV left. The size correction (after Kumagai and Oba) uses a static permittivity of 6.1 to 6.6 by axis.", "Only the nearest neighbours are listed, so longer bonds may be left out.", "In our tests on nine oxides of Zn, Cd or main-group metals, DD-RSH-CAM's gap was always wider than the measured one, by 0.7 eV on average. So this gap may be too wide, and levels may lie nearer one edge or both than is given.", "The remaining notes are on the crystal's structure and ground state.", "The gap in r²SCAN is typically 20 to 30% too narrow, by our tests."], "caution": "Some of these results are doubtful; see the notes after them.", "values": {"host_band_gap_eV": 7.57, "stable_charges": [2, 1, 0], "further_charges_may_be_stable": true, "transition_levels": [{"charges": "+2/+1", "above_valence_band_eV": 5.66, "below_conduction_band_eV": 1.91}, {"charges": "+1/0", "above_valence_band_eV": 6.7, "below_conduction_band_eV": 0.87}]}, "structure": {"origin_choice": 2, "cell": {"a": 5.581, "b": 5.983, "c": 5.55}, "sites": [["K", "2a", 0.25, 0.25, 0.0779], ["Na", "4e", 0.25, 0.5208, 0.6255], ["B", "2b", 0.25, 0.75, 0.2041], ["O", "2b", 0.25, 0.75, 0.9558], ["O", "4f", 0.5371, 0.25, 0.6648]], "relaxed_in": "r²SCAN", "starting_structure": "a measured one from the Crystallography Open Database"}, "ground_state": {"method": "r²SCAN", "program": "our DFT code", "energy_above_hull_meV_per_atom": 0, "magnetic_order": "none"}, "notes_on_the_results": {"notes": ["VASP then ran DD-RSH-CAM on three of the defect's structures and on the perfect cell, with the atoms held. Those are the states that were stable in r²SCAN or might become so, and the hybrid hasn't tested any other charge. The valence-band top is the perfect cell's highest level, moved by r²SCAN's step from its k-point to the true top, and the gap of 7.6 eV is DD-RSH-CAM's by our DFT code. DD-RSH-CAM's share of exact exchange falls from 100% at short range to 42% at long range, which is the inverse of the crystal's electronic permittivity, and is half way between at 0.4 Å.", "As the Fermi level rises through the gap, the defect's charge goes from +2 to +1, then 0. (+2/+1) lies 5.66 eV above the valence-band top and 1.91 eV below the conduction-band bottom. (+1/0) lies 6.70 eV above the valence-band top and 0.87 eV below the conduction-band bottom. No negative state was found to be stable in the gap.", "Counting from the valence-band top, the study from r²SCAN's energies, in HSE06's gap of 4.7 eV, has (+2/+1) at 3.48 eV; (+1/0) at 4.39 eV. That puts (+2/+1) 1.20 eV and (+1/0) 0.29 eV below HSE06's conduction-band bottom.", "At a charge of +2, it has 5 O at 2.21 to 2.37 Å and 1 B at 2.77 Å, where Na had 5 O at 2.29 to 2.43 Å, 1 B at 2.71 Å and 1 Na at 2.74 Å (of which 1 Na is now 2.96 Å away). At a charge of +1, with one unpaired electron and 59% of the atoms' spin on one Pm, it has 5 O at 2.24 to 2.51 Å and 1 B at 2.83 Å, where Na had 5 O at 2.29 to 2.43 Å, 1 B at 2.71 Å and 1 Na at 2.74 Å (of which 1 Na is now 2.95 Å away). At a charge of 0, it has 5 O at 2.25 to 2.67 Å and 1 B at 2.84 Å, where Na had 5 O at 2.29 to 2.43 Å, 1 B at 2.71 Å and 1 Na at 2.74 Å (of which 1 Na is now 3.03 Å away), and lies 0.3 Å off the site.", "At a charge of +2, DD-RSH-CAM leaves a force of 1.3 eV/Å, net of any in the perfect cell, on an atom, so that state might gain up to some tenths of an eV by relaxing.", "The 4f electrons of Pm are held in the core, so any band edge, level or trapping that they would bring is left out. No run was made at a negative charge, since the search stops where PBEsol shows no level of the defect's own for more electrons, so such a state isn't ruled out."]}, "run_times": {"this_property": ["Our DFT code, r²SCAN DFPT permittivity and Born charges with their ground state (14 atoms, 54 k-points, further k-points of its own for the field's response): 12 s on 16 vCPUs (AMD EPYC).", "Our DFT code, RPA@r²SCAN dielectric matrix at one q-point with its ground state (14 atoms, 2 k-points, 773 empty bands, 150 eV screening cutoff): 10 s on 16 vCPUs (AMD EPYC).", "Our DFT code, DD-RSH-CAM single point (14 atoms, 36 k-points): 26 s on 16 vCPUs (AMD EPYC).", "Our DFT code, r²SCAN single point (14 atoms, 54 k-points): 7 s on 4 vCPUs (AMD EPYC).", "Our DFT code, HSE06 single point (14 atoms, 36 k-points): 19 s on 16 vCPUs (AMD EPYC).", "Our DFT code, r²SCAN single point with band energies (14 atoms, 108 k-points, bands at 4 k-points): 9 s on 4 vCPUs (AMD EPYC).", "Our DFT code, r²SCAN DFPT Γ-point phonons, permittivity and Born charges with their ground state (14 atoms, 54 k-points, further k-points of its own for the field's response): 24 s on 16 vCPUs (AMD EPYC).", "pydefect, finite-size charge corrections, 10 runs: 2 to 3 s each on 4 vCPUs (AMD EPYC), summing to 22 s.", "Its runs, timed or not, include those on the perfect crystal, and the semilocal search for the defect's structures."]}}